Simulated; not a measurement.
{"formula": "Ca7Ge6", "space_group": "Pnma", "property": "orbital make-up of the electronic states", "method": {"name": "r²SCAN, with Löwdin's projections of the states", "program": "our DFT code", "known_error": "In our tests on 61 crystals, our DFT code and VASP agreed within 0.05 eV on a centre and 1 point on a share nine times in ten, but another choice of orbitals often changes a share by 10 to 60% of itself, and typically moves a centre by 0.1 eV, or by 0.3 for an early metal's d and 0.7 for a metal's p."}, "notes": ["Our DFT code projects the states on free atoms' orbitals, made orthogonal by Löwdin's method, and our own script averages over energy, so counts and shares are approximate.", "A shell's centre is the mean energy of the middle 80% of its filled states, over all its element's atoms, and its marks are the means around their 10% and 90% points. Its count includes its share of the bonds, so a formally empty shell has one too.", "Energies are from the Fermi level, and states are counted down to −17 eV. A shell may have gaps between its marks, so its centre is a mean and needn't be a level. Weight in a distant band can pull a mark far out, and the centre too.", "Densities of states are of both spins, and are converged to about 5%, except beside narrow peaks and in dips. Those at the Fermi level are averaged over about 0.1 eV, so beside a steep edge they take in its tail.", "The rest of the states lies in shells that aren't named, such as most elements' outer s, or in no orbital, as between the atoms. Most metals' empty p shells aren't projected on, so their neighbours' counts and shares take in part of that weight.", "The empty d shell of Ca is projected on for the shares, and not for the counts.", "The d shell of Ca is wide enough to take in part of the neighbours' states, so its weight at the Fermi level can be too high."], "caution": "The crystal's structure or ground state is in some doubt; see the notes after the results.", "structure": {"cell": {"a": 7.386, "b": 22.338, "c": 8.07}, "sites": [["Ca", "4c", 0.186, 0.25, 0.0173], ["Ca", "8d", 0.0175, 0.1627, 0.6786], ["Ca", "8d", 0.1453, 0.6437, 0.8169], ["Ca", "8d", 0.1651, 0.5183, 0.1788], ["Ge", "4c", 0.078, 0.25, 0.3769], ["Ge", "4c", 0.3102, 0.25, 0.6039], ["Ge", "8d", 0.0036, 0.5544, 0.5402], ["Ge", "8d", 0.1851, 0.0976, 0.9722]], "relaxed_in": "r²SCAN", "starting_structure": "a measured one from the Crystallography Open Database"}, "values": {"filled_shells": {"Ge 4s": {"electrons_per_atom": 1.6, "centre_eV": -7.89, "lower_mark_eV": -10.0, "upper_mark_eV": -4.7}, "Ge 4p": {"electrons_per_atom": 3.8, "centre_eV": -1.72, "lower_mark_eV": -4.4, "upper_mark_eV": -0.4}}, "states_at_the_fermi_level_per_eV_per_atom": 0.42, "mean_states_per_eV_per_atom_in_ranges_from_the_fermi_level": {"−1.5 to 0 eV": 0.67, "−0.3 to 0 eV": 0.67, "0 to 0.3 eV": 0.34, "0 to 1.5 eV": 0.27}, "shares_at_the_fermi_level_percent": {"Ge 4p": 57, "Ca 3d": 37, "Ge 4s": 1, "the rest": 5}, "states_at_the_fermi_level_per_eV_per_atom_of_its_element": {"Ca 3d": 0.29, "Ge 4s": 0.007, "Ge 4p": 0.52}}, "ground_state": {"method": "r²SCAN", "program": "our DFT code", "energy_above_hull_meV_per_atom": 14, "magnetic_order": "ferromagnetic", "kind_of_order_is_decided_in_this_method": false}, "notes_on_the_results": {"notes": ["Within 1.5 eV of the Fermi level the density of states, per eV and atom and averaged over about 0.1 eV, is highest (0.86) at −1.15 eV. It stays above half of that from −2.08 to −0.03 eV, which reaches beyond those 1.5 eV. Within 1.5 eV of the Fermi level it is lowest (0.073) at +0.75 eV.", "The remaining notes are on the crystal's structure and ground state.", "The magnetic order is undecided, since a rougher run with opposed spins, which are slight within the atomic spheres, ended near or below parallel spins and wasn't followed up. DFT often gives a metal weak moments that the real one lacks, so this one's may not be real."]}, "run_times": {"this_property": ["Our DFT code, r²SCAN single point with density of states, 2 runs (52 atoms, 75 k-points, 216-point k-mesh for the density of states, spin-polarised): 15 min each on 16 vCPUs (AMD EPYC).", "Of these, the runs added for the analysis of the shells (methods run: r²SCAN) used 4.0 vCPU-hours.", "Of these, the runs added for the analysis of the Fermi level (methods run: r²SCAN) used 4.0 vCPU-hours.", "A calculation may also rest on runs that weren't added for it."]}}